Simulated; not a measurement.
{"formula": "C7H16NPSi", "space_group": "P2_1/m", "property": "band gap under pressure", "method": {"name": "r²SCAN+rVV10, from cells of slightly less and more volume with the shape and atoms relaxed, at 0 K", "program": "dft", "known_error": "In our tests of r²SCAN on nine mostly stiff crystals without moments, the gap's dE/d ln V was on average 1.0 eV from the measured one and its dE/dP 7 meV per GPa, though a soft crystal's error per GPa can be many times that."}, "notes": ["Its molecules, chains or layers are only weakly bound to one another, so the modulus, and any slope per GPa, is rough.", "The remaining notes are on the crystal's structure and ground state.", "In a crystal of molecules, the gap in r²SCAN+rVV10 was typically 35 to 45% narrower than by G₀W₀ in our tests."], "caution": "Some of these results are doubtful; see the notes after them.", "values": {"gap_slope_with_pressure_meV_per_GPa": -74.8, "gap_slope_with_log_volume_eV": 0.6, "least_direct_gap_slope_with_log_volume_eV": 0.47, "hydrostatic_bulk_modulus_GPa": 8.0}, "structure": {"cell": {"a": 7.105, "b": 9.715, "c": 7.958, "beta": 112.09}, "sites": [["N", "2e", 0.051, 0.25, 0.0957], ["H", "2e", 0.3664, 0.25, 0.1992], ["H", "2e", 0.796, 0.25, 0.4496], ["H", "4f", 0.1246, -0.0011, 0.3714], ["H", "4f", 0.1387, 0.1165, 0.8321], ["H", "4f", 0.2285, 0.0904, 0.5787], ["H", "4f", 0.2837, 0.6588, 0.7582], ["H", "4f", 0.2549, 0.0277, 0.0406], ["H", "4f", 0.3561, 0.0881, 0.4276], ["H", "4f", 0.4064, 0.1192, 0.9438], ["Si", "2e", 0.0642, 0.25, 0.3244], ["C", "2e", 0.2466, 0.25, 0.0638], ["C", "2e", 0.7982, 0.25, 0.3128], ["C", "2e", 0.8814, 0.25, 0.9538], ["C", "4f", 0.2056, 0.0923, 0.435], ["C", "4f", 0.263, 0.1198, 0.9648], ["P", "2e", 0.6801, 0.25, 0.7804]], "relaxed_in": "r²SCAN+rVV10", "starting_structure": "a measured one from the Crystallography Open Database"}, "ground_state": {"method": "r²SCAN+rVV10", "program": "dft", "energy_above_hull_meV_per_atom": 166, "band_gap_eV": 2.99, "magnetic_order": "none"}, "notes_on_the_results": {"notes": ["With 2% less and more volume (steps of 0.02 in ln V), and the shape and atoms relaxed, the pressure changes by +0.17 and −0.15 GPa, which is a bulk modulus of 8.0 GPa. Each 1% of volume changes a by 0.30%, b by 0.42% and c by 0.28%, and the angles too.", "The r²SCAN+rVV10 gap changes by −12 meV when squeezed and by +12 meV when stretched, so dE/d ln V is 0.60 eV and dE/dP is −74.8 meV per GPa.", "The least direct gap changes by −9 meV when squeezed and by +9 meV when stretched, so its dE/d ln V is 0.47 eV and its dE/dP is −58.6 meV per GPa.", "A slope of under 1 eV in the volume is within the method's error, so even its sign is unsure.", "The remaining notes are on the crystal's structure and ground state.", "Its volume ends 7% smaller than in the measured structure from which it began. The calculation leaves out thermal and zero-point expansion."]}, "run_times": {"this_property": ["r²SCAN+rVV10 relaxation in a fixed cell, 9 runs (52 atoms, 90 k-points): from 14 s (2 steps) to 61 s (9 steps) on 16 vCPUs, summing to 5.0 min.", "r²SCAN+rVV10 single point with band energies, 3 runs (52 atoms, 20 k-points, bands at 30 k-points): 11 to 20 s each on 16 vCPUs (Intel Xeon), summing to 45 s.", "Together these used 92 vCPU-minutes."]}}